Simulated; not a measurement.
{"formula": "NiPd", "space_group": "P4/mmm", "property": "relaxed structure and formation energy", "method": {"name": "r²SCAN", "program": "dft", "known_error": "On magnetic metals in our tests, it missed measured formation enthalpies by 0.08 eV per atom and volumes by 2% on average. Its competing phases and elements may have used any of our builds. Put on one zero, their energies agreed within 0.13 meV per atom in nine of ten, but about one magnetic run in fifty ended in another state."}, "notes": ["A learned potential took the relaxation's first steps, and DFT finished it. No distortion of lower symmetry was looked for, except any that an order of spins or orbitals brings, so the crystal may be unstable against one.", "The hull is built from a list of measured and predicted phases of these elements, in the same method. Most of those were relaxed by a learned potential and then loosely by DFT, which in a few left the potential's cell as it was.", "In our tests the cohesive energies of 22 transition metals missed by 0.4 eV per atom on average, and a compound carries its elements' errors in proportion.", "The states at the Fermi level are averaged over about 0.1 eV.", "The formation energy is relative to ferromagnetic fcc Ni and fcc Pd (ferromagnetic in r²SCAN, unlike the real metal; the moments lower that metal by about 10 meV per Pd atom).", "r²SCAN can give a metal moments that are too large, or that the real one lacks, and can choose the wrong order."], "values": {"formation_energy_eV_per_atom": 0.035, "energy_above_hull_meV_per_atom": 50, "cohesive_energy_eV_per_atom": 4.34, "band_gap_eV": 0.0, "states_at_fermi_level_per_eV_per_atom": 1.29, "unenhanced_sommerfeld_coefficient_mJ_per_K2_per_mol_of_atoms": 3.05, "density_g_per_cm3": 10.63, "volume_Å3_per_atom": 12.9, "magnetic_order": "ferromagnetic", "kind_of_order_is_decided_in_this_method": true, "net_moment_μB_per_formula_unit": 1.21, "dimensions_of_bonding": 3, "is_polar": false, "nearest_neighbours_Å": {"Ni–Pd": 2.61}, "neighbours": {"Ni": "8 Pd at 2.61 Å and 4 Ni at 2.69 Å [cuboctahedron]", "Pd": "8 Ni at 2.61 Å and 4 Pd at 2.69 Å [cuboctahedron]"}, "lowest_mixture_of_other_formulas": [{"formula": "NiPd3", "space_group": "P4/mmm", "share_of_atoms": 0.667, "formation_energy_eV_per_atom": -0.023, "structure_is_by_analogy": true}, {"formula": "Ni", "share_of_atoms": 0.333}], "energy_above_that_mixture_meV_per_atom": 50}, "structure": {"cell": {"a": 2.69, "c": 3.565}, "sites": [["Ni", "1a", 0, 0, 0], ["Pd", "1d", 0.5, 0.5, 0.5]], "relaxed_in": "r²SCAN", "before_relaxation": {"source": "a calculated one from the Alexandria database", "space_group": "P4/mmm", "cell": {"a": 2.711, "c": 3.617}, "sites": [["Ni", "1a", 0, 0, 0], ["Pd", "1d", 0.5, 0.5, 0.5]]}}, "notes_on_the_results": {"notes": ["Another structure of this formula, one from the Materials Project in space group R-3m, lies 1 meV per atom below the crystal, which counts as a tie, and its volume is about 2% larger.", "The relaxed crystal is itself among the listed phases, one built by analogy with a form of NiPt."]}, "run_times": {"relaxation_and_ground_state": ["The learned potential PET-OMat, first guess at the structure, which DFT may not use (2 atoms): 9 s on 4 vCPUs (AMD EPYC).", "r²SCAN single point, 14 runs: from 5 s (2 atoms, 360 k-points, spin-polarised) to 45 s (8 atoms, 512 k-points, spin-polarised, light settings) on 4 vCPUs (AMD EPYC), summing to 3.6 min.", "r²SCAN relaxation, 2 runs (spin-polarised): 19 s (2 atoms, 3,380 k-points, 6 steps) and 24 s (4 atoms, 726 k-points, 5 steps) on 4 vCPUs (AMD EPYC).", "r²SCAN relaxation, 3 runs (spin-polarised): from 11 s (4 atoms, 700 k-points, 6 steps) to 16 s (4 atoms, 4,046 k-points, 5 steps) on 16 vCPUs (AMD EPYC), summing to 42 s.", "r²SCAN single point with band energies (2 atoms, 8,112 k-points, bands at 648 k-points, spin-polarised): 23 s on 4 vCPUs (AMD EPYC).", "Together these used 30 vCPU-minutes."]}}